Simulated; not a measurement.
{"formula": "K3LiV2F9", "space_group": "C2/m", "property": "relaxed structure and formation energy", "method": {"name": "r²SCAN+U (U = 1 eV on V)", "program": "dft", "known_error": "On oxides and halides with a U in our tests, it missed measured formation enthalpies by 0.03 eV per atom and volumes by 1% on average. Its competing phases and elements may have used any of our builds. Put on one zero, their energies agreed within 0.13 meV per atom in nine of ten, but about one magnetic run in fifty ended in another state."}, "notes": ["A learned potential took the relaxation's first steps, and DFT finished it. No distortion of lower symmetry was looked for, except any that an order of spins or orbitals brings, so the crystal may be unstable against one.", "The hull is built from a list of measured and predicted phases of these elements, in the same method. Most of those were relaxed by a learned potential and then loosely by DFT, which in a few left the potential's cell as it was.", "The energies of the metals with a U, and of O₂, F₂ and Cl₂, each have a shift that is fitted to measured formation enthalpies.", "In our tests on fluorides of Cr and Co, the method favoured the metal's higher valence by about 0.2 eV per metal atom, which bears on the energy above the hull.", "The states at the Fermi level are averaged over about 0.1 eV.", "A label such as K1 counts that element's sites, in the structure's order.", "The formation energy is relative to bcc K, bcc Li, V's fitted energy and F₂'s fitted energy.", "Our list of phases has no other structure of this formula, so none was compared.", "r²SCAN+U can choose the wrong magnetic order, or give one to a crystal that really has none.", "With a U, an order of the d orbitals can distort a crystal far more than it really does."], "caution": "Some of these results are doubtful; see the notes after them.", "structure": {"cell": {"a": 9.928, "b": 5.666, "c": 7.007, "beta": 90.88}, "sites": [["K", "2a", 0, 0, 0], ["K", "4i", 0.3337, 0, 0.6493], ["Li", "2c", 0, 0, 0.5], ["V", "4i", 0.3331, 0, 0.17], ["F", "2b", 0, 0.5, 0], ["F", "4e", 0.25, 0.25, 0], ["F", "4i", 0.1674, 0, 0.3276], ["F", "8j", 0.0852, 0.253, 0.6719]], "relaxed_in": "r²SCAN+U (U = 1 eV on V)", "before_relaxation": {"source": "a calculated one from the Alexandria database", "space_group": "P-3m1", "cell": {"a": 5.83, "c": 7.146}, "sites": [["K", "1a", 0, 0, 0], ["K", "2d", "1/3", "2/3", 0.3532], ["Li", "1b", 0, 0, 0.5], ["V", "2d", "1/3", "2/3", 0.8312], ["F", "3e", 0.5, 0, 0], ["F", "6i", 0.1689, 0.8311, 0.6732]]}}, "values": {"formation_energy_eV_per_atom": -3.164, "energy_above_hull_meV_per_atom": 10, "band_gap_eV": 0.0, "states_at_fermi_level_per_eV_per_atom": 0.16, "unenhanced_sommerfeld_coefficient_mJ_per_K2_per_mol_of_atoms": 0.38, "density_g_per_cm3": 3.35, "volume_Å3_per_atom": 13.14, "magnetic_order": "antiferromagnetic", "kind_of_order_is_decided_in_this_method": true, "net_moment_μB_per_formula_unit": 0.0, "dimensions_of_bonding": 3, "is_polar": false, "nearest_neighbours_Å": {"V–F": 1.95, "Li–F": 2.05, "K–F": 2.77}, "neighbours": {"K1 and K2": "12 F at 2.77 to 2.97 Å [KF₁₂ cuboctahedron]", "Li": "6 F (4 at 2.05 and 2 at 2.07 Å) [LiF₆ octahedron]", "V": "6 F at 1.95 to 2.06 Å [VF₆ octahedron]", "F1 and F2": "2 V at 2.02 to 2.06 Å (180° apart) and 4 K at 2.83 to 2.97 Å", "F3 and F4": "1 V at 1.95 to 2.00 Å, 1 Li at 2.05 to 2.07 Å and 4 K at 2.77 to 2.86 Å"}, "shortest_distances_of_other_pairs_Å": {"K–V": 3.36, "K–Li": 3.45, "K–K": 3.88, "Li–V": 4.0}, "lowest_mixture_of_other_formulas": [{"formula": "K2LiVF6", "space_group": "Fm-3m", "share_of_atoms": 0.667, "formation_energy_eV_per_atom": -3.225, "structure_is_from": "the Materials Project"}, {"formula": "KVF3", "space_group": "Pm-3m", "share_of_atoms": 0.333, "formation_energy_eV_per_atom": -3.074, "structure_is_from": "the Materials Project"}], "energy_above_that_mixture_meV_per_atom": 10}, "notes_on_the_results": {"notes": ["The crystal's relaxation began in space group P-3m1 with 15 atoms in the primitive cell, and didn't keep that symmetry.", "Through its 6 F, Li shares corners with 6 V. Through its 6 F, V shares corners with 3 Li and 3 V (V–F–V 180°). That count leaves out K.", "Occupations of the d shells' natural orbitals, out of 1 for each spin, with U = 1 eV on V: V, majority 1.00 × 2, 0.56, 0.16, 0.15 and minority 0.14, 0.13, 0.06 × 3.", "The electrons with a U may settle in several states, and this is the lowest that a search found in this cell. The orbitals with a U have less symmetry than the starting structure, and the atoms were free to follow.", "Any gap is under 0.05 eV. Its Fermi level lies about 0.4 eV above a gap of about 0.3 eV, with 2 electrons between them for every 30 atoms, and about 0.2 eV below a gap of about 2.5 eV, with 2 holes between them for every 30 atoms.", "The crystal comes out as a metal with its U, which suits insulators: a U favours moments, and an order of charges or orbitals that would open a gap can be missed."]}, "run_times": {"relaxation_and_ground_state": ["The learned potential PET-OMat, first guess at the structure, which DFT may not use (15 atoms): 10 s on 4 vCPUs (AMD EPYC).", "r²SCAN+U single point (15 atoms, 4×4×4 k-mesh, spin-polarised): 16 s on 4 vCPUs (AMD EPYC).", "r²SCAN+U search for the lowest filling of the orbitals, 3 runs (spin-polarised, light settings): from 17 s (30 atoms, 8 k-points) to 74 s (15 atoms, 18 k-points) on 4 vCPUs (AMD EPYC), summing to 2.1 min.", "r²SCAN+U single point, 7 runs (15 atoms): from 10 s to 53 s (both of those: 4×4×4 k-mesh, spin-polarised) on 4 vCPUs (AMD EPYC), summing to 2.1 min.", "r²SCAN+U single point, 25 runs (spin-polarised, light settings): from 4 s (15 atoms, 100 k-points) to 81 s (60 atoms, 48 k-points) on 16 vCPUs, summing to 7.2 min.", "r²SCAN+U relaxation, 8 runs (spin-polarised): from 13 s (15 atoms, 192 k-points, 4 steps) to 2.5 min (30 atoms, 240 k-points, 2 steps) on 16 vCPUs, summing to 8.2 min.", "r²SCAN+U single point with band energies (30 atoms, 240 k-points, bands at 325 k-points, spin-polarised): 2.8 min on 16 vCPUs (Intel Xeon).", "Together these used 5.2 vCPU-hours."]}}